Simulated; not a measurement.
{"formula": "Cr3P", "space_group": "I-4", "property": "altermagnetism and spin splitting", "method": {"name": "r²SCAN", "program": "The DFT code and BoltzTraP2 26.3.1", "known_error": "Its classing of a given order agreed with a second analysis for all 137 antiferromagnets in our tests, and r²SCAN overstated the largest splitting by 40% in the one metal that we set against photoemission (Yang et al., arXiv:2405.12575)."}, "notes": ["A mean splitting is over a k-mesh with points where symmetry allows no splitting, which in our tests made it typically 5% too low, and can hide most of a small one.", "The search can miss an order that alternates from cell to cell, which would be no altermagnet. In our tests on 166 altermagnets that such a search had put below all other sorts of order, a missed one cut that lead by over 25% in a quarter of them, and lay below the altermagnet in two.", "The remaining notes are on the crystal's structure and ground state.", "r²SCAN puts the magnetic metals Cr, Fe and Co too low in energy beside many of their compounds, so one that has been made can seem unstable, most of all where that element is among its competing phases.", "A non-collinear magnetic order, of which none was calculated, may be lower.", "r²SCAN can give a metal moments that are too large, or that the real one lacks, and can choose the wrong order.", "r²SCAN's large moments on Cr made several metals' volumes over 5% too large in our tests."], "caution": "The crystal's structure or ground state is in some doubt; see the notes after the results.", "values": {"is_altermagnet": true, "largest_spin_moment_within_a_sphere_μB": 2.78, "wave_type": "d", "mean_splitting_in_the_top_1_eV_of_filled_states_eV": 0.048, "mean_splitting_in_the_bottom_1_eV_of_empty_states_eV": 0.06, "largest_splitting_in_those_filled_states_eV": 0.276, "largest_spin_polarisation_of_a_current_percent": 20, "is_clearly_below_other_sorts_of_order": null, "best_other_order_less_best_altermagnet_meV_per_magnetic_atom": 4.5}, "structure": {"cell": {"a": 9.484, "c": 4.594}, "sites": [["Cr", "8g", 0.0325, 0.1378, 0.259], ["Cr", "8g", 0.0782, 0.6071, 0.4944], ["Cr", "8g", 0.1666, 0.7157, 0.0235], ["P", "8g", 0.0482, 0.2027, 0.7572]], "relaxed_in": "r²SCAN", "starting_structure": "a calculated one from the Materials Project"}, "ground_state": {"method": "r²SCAN", "program": "dft", "energy_above_hull_meV_per_atom": 49, "magnetic_order": "antiferromagnetic"}, "notes_on_the_results": {"notes": ["In the calculated order, spins are opposed in all of the Cr2–Cr2 pairs at 2.52 Å and in all of the Cr2–Cr3 pairs at 2.54 Å. An element's sites are numbered as they come in the structure. The real crystal's pattern can be another.", "It is an altermagnet, of d-wave type. No translation or inversion takes one spin's atoms to the other's, but a twofold rotation does. So the two spins' bands are split, with a sign that changes across two surfaces through Γ. Of the orders that were searched, the best that isn't an altermagnet lies 4.5 meV per Cr higher.", "The splittings leave out spin–orbit coupling, and are between each band and the same band of the other spin at its k-point. The largest splitting found in the top 1 eV of the filled states is 0.28 eV, between 0.00 and +0.27 eV from the Fermi level, at a point near k = (0.29, 0.29, 0.48). Bands are paired in order of energy, which understates a splitting where they cross. By BoltzTraP2, at 300 K and with one relaxation time for both spins, a current is polarised by up to 20%, one way roughly along [1 0 2] and the other way roughly along [1 0 −2]. Here k is in the reciprocal axes of the conventional cell.", "The remaining notes are on the crystal's structure and ground state.", "In its magnetic order, a distortion shifts atoms by up to 0.04 Å, which is averaged out in the structure that is given."]}, "run_times": {"this_property": ["BoltzTraP2, band interpolation and Boltzmann transport for one spin (16 atoms, 7 bands, 515 irreducible k-points): 4 s on 16 vCPUs (AMD EPYC)."]}}